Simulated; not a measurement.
{"formula": "MnCmO3", "space_group": "Pnma", "property": "effective masses", "method": {"name": "r²SCAN+U without spin–orbit coupling or phonons, as the bare bands' conductivity masses, averaged over each edge's carriers at 300 K", "program": "The DFT code and BoltzTraP2 26.3.1", "known_error": "We have no test on magnets or on f bands, whose masses depend strongly on the functional and the U."}, "notes": ["A carrier's mass is the harmonic mean over directions.", "The distance to the next band is the least at one k-point, among the states within 0.1 eV of the edge.", "A density-of-states mass is that of one band with both spins which would hold as many carriers.", "The moments are held in their order, which a real crystal may have lost at 300 K. Another order, even of nearly the same energy, can halve or double a heavy mass.", "These masses can depend strongly on the U, and with the same U two codes differed by a quarter in one of our tests. Real carriers in such a crystal may hop as small polarons, which are left out.", "In reality an actinide's 5f bands are much changed by spin–orbit coupling and by correlation, which are left out, so the figures for any edge that is made of them are only a rough guide.", "Coordinates of k are in the reciprocal axes of the conventional cell.", "The remaining notes are on the crystal's structure and ground state.", "Nearly all the compounds of Cm from which the hull is built are copies of like elements' compounds, so a missing competing phase is likelier than usual.", "In our tests on oxides, the gap in r²SCAN with a U missed measured ones by 0.5 eV on average, and was about as often too wide as too narrow.", "r²SCAN+U can choose the wrong magnetic order, or give one to a crystal that really has none."], "caution": "Some of these results are doubtful; see the notes after them.", "values": {"electron_mass_mₑ": 1.3, "electron_masses_by_direction_mₑ": {"along b": 0.53, "along a": 3.6, "along c": 4.4}, "electron_density_of_states_mass_mₑ": 1.5, "effective_density_of_conduction_states_at_300_K_per_cm3": 4.4e+19, "conduction_bottom_at": "Γ", "distance_to_the_next_conduction_band_of_its_spin_eV": 0.87, "distance_to_the_conduction_bottom_of_the_other_spin_eV": 2.04, "hole_mass_mₑ": 2.7, "hole_masses_by_direction_mₑ": {"along b": 2.1, "along a": 2.6, "along c": 4.2}, "hole_density_of_states_mass_mₑ": 2.9, "effective_density_of_valence_states_at_300_K_per_cm3": 1.3e+20, "valence_top_at": "near k = (0, 0, 0.18)", "distance_to_the_next_valence_band_of_its_spin_eV": 0.49, "distance_to_the_valence_top_of_the_other_spin_eV": 0.75}, "structure": {"cell": {"a": 5.888, "b": 7.538, "c": 5.391}, "sites": [["Mn", "4a", 0, 0, 0], ["Cm", "4c", 0.077, 0.25, 0.4837], ["O", "4c", 0.4735, 0.25, 0.5978], ["O", "8d", 0.1792, 0.5483, 0.7104]], "relaxed_in": "r²SCAN+U (U = 1.7 eV on Mn)", "starting_structure": "a guess, made by putting other elements into another crystal's structure, with its cell estimated from like compounds, by learned potentials and a fit to DFT's volumes"}, "ground_state": {"method": "r²SCAN+U", "program": "dft", "energy_above_hull_meV_per_atom": 0, "magnetic_order": "ferrimagnetic"}, "notes_on_the_results": {"notes": ["The gap of these bands, 0.41 eV, is well under HSE06's, 1.74, so their edges may be other states than the real ones, or have other shapes.", "The real crystal may be a metal, without these band edges.", "The remaining notes are on the crystal's structure and ground state.", "The crystal's relaxation began in space group P2_1/c with 20 atoms in the primitive cell, and ended within 0.03 Å of the higher symmetry of space group Pnma."]}, "run_times": {"this_property": ["r²SCAN+U single point with band energies, 7 runs (20 atoms, 160 k-points, spin-polarised): from 22 s (bands at 16 k-points) to 1.8 min (bands at 320 k-points) on 16 vCPUs, summing to 7.5 min.", "BoltzTraP2, band interpolation and Boltzmann transport (20 atoms, 6 bands, 559 irreducible k-points): 21 s on 4 vCPUs (AMD EPYC).", "Together these used 2.0 vCPU-hours."]}}